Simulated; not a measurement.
{"what": "Modifying a surface, as before an etch: OH replaced by F, on a rearranged form of amorphous InGaZnO₄ with OH", "coverage": "8 exchanges in the cell, which is 6.9 per nm²", "series": "The coverage changes, through 1, 2, 4, 6 and 8 in the cell.", "method": "Plane-wave PAW DFT in our DFT code, with a smooth cutoff centred on 570 eV, a Γ-centred 2×2 mesh, a dipole correction, and Gaussian smearing of 0.02 eV, extrapolated to zero. Slabs and gases were relaxed in r²SCAN+rVV10. RPBE, rev-vdW-DF2 and HSE06 are single points on the r²SCAN+rVV10 structures and lattice, and of those only rev-vdW-DF2 has dispersion. The cell keeps the untreated lattice, so a modified layer can be strained. Energies have no zero-point, thermal or spin–orbit terms, and none is a barrier. Each slab's energy had a search for lower electronic states, spin-polarised ones included (a lighter one in HSE06). Each gas is the lowest of a few shapes, in each functional's own lowest spin, which needn't be the measured ground state.", "starting_surface": "Ga₁₂In₁₂Zn₁₂H₁₄O₅₅, over 116.4 Å². The slab was cut from a glass that the learned potential PET-MAD-S 1.6 quenched from the melt, and that r²SCAN+rVV10 relaxed to zero stress. Its lower part is held, and carries three split water molecules. That potential placed the water, and annealed the slab, and r²SCAN+rVV10 then chose among several forms. This is one patch of 1.2 nm² of one glass, whose sites differ from each other and from other patches'. All that, and any count in its name, describes the surface as it was first made. A further search with nothing added, on learned potentials and then in DFT, found a rearranged form, which is the start here. Its energy against the first, in eV a cell, is -0.44 in r²SCAN+rVV10, -0.20 in RPBE and -0.43 in rev-vdW-DF2. Back bonds broken: 3 Ga–O, 2 In–O and 1 Zn–O. New ones: 2 In–O, 1 Ga–O and 1 Zn–O. A real surface needn't have this form.", "search": "Basin hopping with short anneals, on the learned potentials PET-MAD-XS and PET-MAD-S (1.6), which have no spin, tried 9,367 structures, with the added atoms on the surface, in its bonds and beneath it. From the lowest, 200 more were tried on another learned potential. The lowest from a search that began on the surface as it was first made was a start and a candidate too. The lowest structures from other starting surfaces and with other added elements were also tried here, first on a learned potential. The surface's own atoms could move, but none was added or lost beyond the exchange, which fixes only the net composition. A structure didn't count if a molecule had come off (but for a hydride that hydrogen bonds hold), if two like added atoms had bonded, if one lay among the held atoms, or if it stood over 6 Å above the starting top. DFT calculated 19 of them and relaxed 15, with PET-MAD-S choosing the optimiser's steps. The lowest in this cell needn't be the real surface's form, nor one that it can reach.", "known_errors": "This surface's values haven't been checked against measurements. On elemental metals, r²SCAN+rVV10 overbound 14 measured adatoms by a mean 12% of their bonds (0.41 eV), and RPBE erred by 5%. Against nine measured enthalpies of reactions among main-group gases, the bare electronic energies were off by a mean 2% (0.16 eV) in r²SCAN+rVV10, 8% in RPBE, 5% in rev-vdW-DF2 and 2% in HSE06. Against four of tungsten's fluorides, which also lack spin–orbit coupling, r²SCAN+rVV10 overbound by a mean 7% (0.9 eV). Removal energies haven't been checked against measurements, and aren't etch rates. They can jump by several eV between coverages, with how well the hole heals. Of about 1,600 whose remaining atoms another calculation also reached, a fifth were over 10% lower with the rest in its lowest known form. RPBE's removal energies can be far below the others'. In one test each on Si, TiN and HfO₂, relaxing the slabs in RPBE at its own volume raised them by 1, 5 and 19% (up to 0.65 eV), which closed under a fifth of that difference. A second search, twice as hard and from another seed, ended over 0.05 eV a cell above or below the first in 3 of 78 plain overlayers, and in 33 of 76 rebuilt layers. Those 33 differed by a median 3% of the mean reaction energy (0.04 eV), and four by over 10%. On the same structures and one k-point, VASP differed from our DFT code by a mean 0.7% in both 173 reaction energies (0.01 eV) and 100 removal energies (0.03 eV). Lower structures can still have been missed. A rebuilt layer's shift of levels depends on the structure that its search ended in, which all the methods share. In 76 such layers a second search moved it by a mean 22% (0.24 eV) in r²SCAN+rVV10, and by up to 2 eV, with a change of sign. It moved 78 plain overlayers' shifts by a mean 4%, and seven of those by 0.05 to 0.5 eV.", "lowest_structure_in_r²SCAN+rVV10": "Back bonds broken in the cell, besides those of the atoms that were exchanged: 0. Added atoms that lie beneath a neighbour: 1.", "reaction_energies_eV (negative is downhill)": [{"reaction": "OH(surface) + HF(g) → F(surface) + H₂O(g)", "mean_from_the_starting_surface": {"r²SCAN+rVV10": -0.14, "RPBE": -0.23, "rev-vdW-DF2": -0.11, "HSE06": -0.17}, "methods_on_its_sign": "they agree", "mean_from_6_to_8_in_the_cell": {"r²SCAN+rVV10": 0.01, "RPBE": -0.1, "rev-vdW-DF2": 0.04, "HSE06": -0.02}}, {"reaction": "OH(surface) + 1/2 F₂(g) → F(surface) + 1/2 O₂(g) + 1/2 H₂(g)", "mean_from_the_starting_surface": {"r²SCAN+rVV10": -0.47, "RPBE": -0.56, "rev-vdW-DF2": -0.39, "HSE06": -0.46}, "methods_on_its_sign": "they agree"}], "taking_off_an_atom": {"about": "The energy to take one atom of the surface into the gas, alone or with ligands from within 5 Å. PET-MAD-S ranked up to 12 unlike atoms that have enough within that reach, mostly with only their own and the nearest others, and DFT relaxed what the easiest of those left behind. That had no further search, so each value is an upper bound on its reaction's energy in this cell. A lone atom was taken from a modified site. Bonds and moves are net changes, since a like atom can drop into the hole. Only these products were tried.", "from_this_surface": [{"leaves_as": "InF₃(g)", "its_unpaired_electrons_in_r²SCAN+rVV10": 0, "energy_eV": {"r²SCAN+rVV10": 5.17, "RPBE": 3.06, "rev-vdW-DF2": 4.31, "HSE06": 4.21}, "methods_on_the_sign": "they agree", "bonds_cut": {"In–O": 3, "Ga–F": 2, "Zn–F": 1}, "its_ligands": "It had 3 of its 3 ligands already.", "atoms_tried": 1, "largest_move_of_the_rest_Å": 0.76}, {"leaves_as": "GaF₃(g)", "its_unpaired_electrons_in_r²SCAN+rVV10": 0, "energy_eV": {"r²SCAN+rVV10": 6.18, "RPBE": 4.35, "rev-vdW-DF2": 5.33, "HSE06": 5.58}, "methods_on_the_sign": "they agree", "bonds_cut": {"Ga–O": 3, "Zn–F": 4}, "net_bonds_gained_by_the_rest": {"Ga–O": 1, "Zn–F": 1}, "its_ligands": "It had 1 of its 3 ligands, and took 2 from other atoms.", "atoms_tried": 5, "largest_move_of_the_rest_Å": 1.03, "with_the_rest_in_its_lowest_known_form": {"about": "Another calculation reached a lower structure of the remaining atoms, from another starting surface on the same held atoms. Getting there from this one may take several hops, which weren't calculated.", "energy_eV": {"r²SCAN+rVV10": 5.35, "RPBE": 3.06, "rev-vdW-DF2": 4.42, "HSE06": 4.31}}}, {"leaves_as": "ZnF₂(g)", "its_unpaired_electrons_in_r²SCAN+rVV10": 0, "energy_eV": {"r²SCAN+rVV10": 4.22, "RPBE": 2.33, "rev-vdW-DF2": 3.43, "HSE06": 3.37}, "methods_on_the_sign": "they agree", "bonds_cut": {"Zn–O": 3, "Zn–F": 1, "In–F": 1}, "its_ligands": "It had 2 of its 2 ligands already.", "atoms_tried": 4, "largest_move_of_the_rest_Å": 0.86, "with_the_rest_in_its_lowest_known_form": {"about": "Another calculation reached a lower structure of the remaining atoms, from another starting surface on the same held atoms. Getting there from this one may take several hops, which weren't calculated.", "energy_eV": {"r²SCAN+rVV10": 4.04, "RPBE": 2.44, "rev-vdW-DF2": 3.31, "HSE06": 3.31}}}]}, "the_modified_layer": {"about": "All in r²SCAN+rVV10, as means over each group. For the surface's own atoms, two numbers are the values before and after the modification. Bonds are judged by distance. A back bond joins two of the starting surface's atoms, other than H and terminal groups, and counts as broken once it's 25% longer or another atom has gone into it. ICOHP (more negative for a stronger covalent bond, and not a bond energy) and the bond order ICOBI come from our DFT code's own, still provisional projection, and compare only between bonds of the same elements. Bader's charges are left out where their basins are in doubt. Löwdin's depend on the projection, and show only trends.", "added_atoms": [{"atoms": "2 F, bonded to 2 Zn", "height_over_those_Å": 1.13, "Bader_charge_e": -0.74, "Löwdin_charge_e": -0.71, "F–Zn": {"length_Å": 1.931, "range_Å": [1.89, 1.96], "ICOHP_eV": -1.69, "ICOBI": 0.19}}, {"atoms": "2 F, bonded to 1 Ga and 1 In", "height_over_those_Å": 1.12, "Bader_charge_e": -0.74, "Löwdin_charge_e": -0.46, "F–In": {"length_Å": 2.144, "ICOHP_eV": -3.22, "ICOBI": 0.32}, "F–Ga": {"length_Å": 1.891, "ICOHP_eV": -4.86, "ICOBI": 0.44}}, {"atoms": "1 F, bonded to 1 Ga and 1 In, with at least one of those over 0.6 Å above it", "height_over_those_Å": 0.35, "Bader_charge_e": -0.76, "Löwdin_charge_e": -0.47, "F–In": {"length_Å": 2.146, "ICOHP_eV": -3.15, "ICOBI": 0.31}, "F–Ga": {"length_Å": 1.917, "ICOHP_eV": -4.53, "ICOBI": 0.4}}, {"atoms": "1 F, bonded to 1 Ga", "height_over_those_Å": 1.33, "Bader_charge_e": -0.73, "Löwdin_charge_e": -0.5, "F–Ga": {"length_Å": 1.743, "ICOHP_eV": -7.22, "ICOBI": 0.69}}, {"atoms": "1 F, bonded to 1 Ga and 1 Zn", "height_over_those_Å": 0.5, "Bader_charge_e": -0.77, "Löwdin_charge_e": -0.54, "F–Zn": {"length_Å": 2.103, "ICOHP_eV": -0.95, "ICOBI": 0.1}, "F–Ga": {"length_Å": 1.824, "ICOHP_eV": -5.89, "ICOBI": 0.51}}, {"atoms": "1 F, bonded to 1 In and 1 Zn", "height_over_those_Å": 1.13, "Bader_charge_e": -0.73, "Löwdin_charge_e": -0.57, "F–In": {"length_Å": 2.045, "ICOHP_eV": -4.55, "ICOBI": 0.46}, "F–Zn": {"length_Å": 2.066, "ICOHP_eV": -1.12, "ICOBI": 0.14}}], "lowest_and_highest_added_atom_over_the_starting_top_Å": [-3.22, -0.72], "mean_distance_to_the_nearest_like_added_atom_Å": {"F": 3.12}, "the_surface's_atoms": [{"atoms": "3 Ga, bonded to 1 F of the added atoms", "rise_Å": -0.01, "Bader_charge_e": [1.95, 1.99], "change_of_Löwdin_charge_e": 0.08, "back_bonds_an_atom": {"before": 3.7, "kept": 3.0, "lost_in_the_exchange": 0.7}, "kept_back_bonds": {"to": "O", "length_Å": [1.865, 1.855], "ICOHP_eV": [-6.03, -6.1], "ICOBI": [0.641, 0.648]}}, {"atoms": "1 Ga, bonded to 2 F of the added atoms", "rise_Å": -0.02, "Bader_charge_e": [1.98, 2.03], "change_of_Löwdin_charge_e": 0.1, "back_bonds_an_atom": {"before": 5.0, "kept": 3.0, "lost_in_the_exchange": 2.0}, "kept_back_bonds": {"to": "O", "length_Å": [1.953, 1.918], "ICOHP_eV": [-4.98, -5.34], "ICOBI": [0.524, 0.562]}}, {"atoms": "1 In, bonded to 1 F of the added atoms", "rise_Å": -0.01, "Bader_charge_e": [1.96, 1.99], "change_of_Löwdin_charge_e": 0.04, "back_bonds_an_atom": {"before": 5.0, "kept": 4.0, "lost_in_the_exchange": 1.0}, "kept_back_bonds": {"to": "O", "length_Å": [2.175, 2.148], "ICOHP_eV": [-3.97, -4.15], "ICOBI": [0.481, 0.504]}}, {"atoms": "1 In, bonded to 3 F of the added atoms", "rise_Å": 0.01, "Bader_charge_e": [1.98, 2.08], "change_of_Löwdin_charge_e": 0.16, "back_bonds_an_atom": {"before": 6.0, "kept": 3.0, "lost_in_the_exchange": 3.0}, "kept_back_bonds": {"to": "O", "length_Å": [2.211, 2.191], "ICOHP_eV": [-3.19, -3.27], "ICOBI": [0.382, 0.39]}}, {"atoms": "2 Zn, bonded to 1 F of the added atoms", "rise_Å": -0.03, "Bader_charge_e": [1.33, 1.38], "change_of_Löwdin_charge_e": 0.03, "back_bonds_an_atom": {"before": 4.0, "kept": 3.0, "lost_in_the_exchange": 1.0}, "kept_back_bonds": {"to": "O", "length_Å": [1.995, 2.003], "ICOHP_eV": [-1.66, -1.65], "ICOBI": [0.22, 0.222]}}, {"atoms": "2 Zn, bonded to 2 F of the added atoms", "rise_Å": -0.07, "Bader_charge_e": [1.35, 1.41], "change_of_Löwdin_charge_e": 0.04, "back_bonds_an_atom": {"before": 4.5, "kept": 2.5, "lost_in_the_exchange": 2.0}, "kept_back_bonds": {"to": "O", "length_Å": [2.021, 2.016], "ICOHP_eV": [-1.54, -1.52], "ICOBI": [0.196, 0.198]}}], "broken_back_bonds_in_the_cell": 0}, "levels_eV": {"about": "The edges are the highest filled and lowest empty levels on the mesh, from the vacuum over the top face. The whole slab's are often states of its untreated back, so the upper half's take only levels with a third or more of their weight above about the starting slab's middle, and can jump by 1 eV or more as a level crosses that share. They are a thin slab's, which may be surface states, and aren't the bulk's ionisation energy or electron affinity.", "edges": {"r²SCAN+rVV10": {"before": {"whole_slab": [-6.23, -4.21], "upper_half": [-6.33, -4.21]}, "after": {"whole_slab": [-7.96, -5.96], "upper_half": [-8.28, -5.96]}}, "HSE06": {"before": {"whole_slab": [-6.98, -3.91], "upper_half": [-7.24, -3.91]}, "after": {"whole_slab": [-8.74, -5.68], "upper_half": [-9.18, -5.68]}}}, "rise_of_the_vacuum_level_over_the_held_atoms'_potential": {"r²SCAN+rVV10": 1.74, "RPBE": 1.68, "rev-vdW-DF2": 1.71, "HSE06": 1.77}}, "other_structures": {"others_that_r²SCAN+rVV10_relaxed_to_within_0.01_to_0.2_eV_a_cell": 3, "some_with_other_sites_or_bonds (which needn't be the next lowest)": [{"r²SCAN+rVV10_energy_above_this_one_eV_a_cell": 0.14, "added_atoms": "2 F bonded to 1 Ga; 2 F bonded to 1 Ga and 1 In; 2 F bonded to 2 Zn; 1 F bonded to 1 Ga and 1 In, with at least one of those over 0.6 Å above it; 1 F bonded to 1 In and 1 Zn. Broken bonds of the surface's own: 4. New ones: 5."}]}, "structure": {"about": "Relaxed in r²SCAN+rVV10, in Cartesian Å, and without its 47 deepest atoms.", "cell": [[10.829, 0.0, 0.0], [0.318, 10.751, 0.0], [0.0, 0.0, 32.0]], "added": ["F 10.08 9.87 13.23", "F 0.85 3.92 12.88", "F 6.22 9.87 12.76", "F 2.44 0.70 12.60", "F 8.90 2.32 12.22", "F 3.76 3.68 12.22", "F 3.05 8.78 11.71", "F 1.30 6.50 10.74"], "others": ["O 7.31 5.02 12.73", "O 10.31 6.41 12.73", "Ga 8.50 6.24 12.22", "Zn 10.38 8.23 12.19", "Zn 9.59 0.38 11.80", "In 2.00 2.52 11.77", "Ga 7.84 3.70 11.65", "O 8.38 7.92 11.55", "Ga 0.22 5.14 11.55", "Ga 7.23 9.36 11.43", "Zn 1.89 10.25 11.16", "O 0.41 1.25 11.13", "O 9.24 4.92 10.87", "O 6.44 2.78 10.87", "O 8.30 10.72 10.77", "O 10.98 9.34 10.77", "Ga 4.72 3.32 10.66", "O 1.16 3.98 10.34", "O 3.53 1.97 10.25", "Zn 4.18 8.65 10.20", "O 6.09 8.59 10.15", "O 4.36 4.68 9.52", "In 7.32 1.41 9.41", "In 10.66 2.16 9.39", "O 2.89 10.22 9.37", "O 8.79 3.00 9.26", "O 7.20 5.71 9.23", "In 2.42 5.46 9.23", "Ga 10.27 9.30 9.10", "Ga 7.13 7.53 9.07", "O 3.33 7.40 8.93", "Ga 8.81 4.87 8.88", "Ga 2.87 1.18 8.74", "O 9.85 0.30 8.50", "O 8.78 8.27 8.42", "Zn 5.83 4.63 8.20", "O 10.41 5.44 8.20", "O 1.44 2.19 8.13", "O 6.60 0.11 7.99", "Zn 2.42 8.98 7.97", "O 6.47 2.80 7.96", "O 0.56 8.52 7.84"]}, "run_times": ["r²SCAN+rVV10 relaxation of the starting surface in our DFT code, with other functionals' single points, 2 runs (105 atoms): 732 to 1,729 s each on 16 vCPUs (AMD EPYC, Intel Xeon).", "r²SCAN+rVV10 relaxations of a gas in our DFT code, with other functionals' single points, 8 runs (2 to 4 atoms): 29 to 1,851 s each on 8 vCPUs (AMD EPYC, Intel Xeon).", "r²SCAN+rVV10 relaxations with the treatment undone, in our DFT code (105 atoms): 825 s on 16 vCPUs (AMD EPYC).", "HSE06 single points in our DFT code, from r²SCAN+rVV10's states, 2 runs (97 to 105 atoms): 1,409 to 5,158 s each on 32 vCPUs (AMD EPYC 9755).", "basin hopping on the learned potentials PET-MAD-XS and PET-MAD-S (1.6), 2 runs (97 atoms): 1,946 to 2,253 s each on 16 vCPUs (AMD EPYC).", "random changes to structures, with no calculation: 10 s on 4 vCPUs (AMD EPYC).", "relaxations with a learned potential, and not DFT, 2 runs (97 atoms): 3 to 22 s each on one shared H100.", "r²SCAN+rVV10 relaxations of a coverage's candidates in our DFT code, with other functionals' single points (97 atoms): 3,332 s on 16 vCPUs (AMD EPYC).", "r²SCAN+rVV10 relaxations of the surfaces that products leave behind, in our DFT code, with other functionals' single points (93 atoms): 4,593 s on 16 vCPUs (Intel Xeon)."]}